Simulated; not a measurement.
{"formula": "FeNi2GaN", "space_group": "P4/mmm", "property": "Bader charges", "method": {"name": "r²SCAN, with Bader's analysis of the density", "program": "our DFT code", "known_error": "In our tests on over 100 crystals, our DFT code's and VASP's mean charges of an element differed by 0.01 e in the median, and by about 0.3 e at most, in perchlorates, where our DFT code's match a calculation with all the electrons."}, "notes": ["A Bader charge is not an oxidation state: in a salt it's usually smaller, and in an alloy it also counts how the atoms share the space.", "Our own script averages the atoms' charges, and gives any maximum of the density on a bond between two like atoms of a non-metal or metalloid to those atoms.", "Electrons between the atoms, as in an electride, count as an atom's unless the density has a maximum there.", "The remaining notes are on the crystal's structure and ground state.", "r²SCAN can give a metal moments that are too large, or that the real one lacks, and can choose the wrong order."], "structure": {"cell": {"a": 3.759, "c": 3.776}, "sites": [["Fe", "1a", 0, 0, 0], ["Ni", "2e", 0, 0.5, 0.5], ["Ga", "1c", 0.5, 0.5, 0], ["N", "1b", 0, 0, 0.5]], "relaxed_in": "r²SCAN", "starting_structure": "a calculated one from the Alexandria database"}, "values": {"mean_charges_e": {"Fe": 0.63, "Ni": 0.26, "Ga": 0.19, "N": -1.33}, "mean_basin_volumes_Å3": {"Fe": 10.3, "Ni": 10.7, "Ga": 13.8, "N": 7.8}}, "ground_state": {"method": "r²SCAN", "program": "our DFT code", "energy_above_hull_meV_per_atom": 158, "magnetic_order": "ferromagnetic"}, "run_times": {"this_property": ["Our DFT code, r²SCAN single point with Bader charges (5 atoms, 1,600 k-points, spin-polarised): 57 s on 4 vCPUs (Intel Xeon)."]}}